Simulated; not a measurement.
{"formula": "Ga2Sn2Se5", "space_group": "Pna2_1", "property": "refractive index and optical absorption", "method": {"name": "r²SCAN+rVV10 by independent particles, moved to HSE06's gap, without excitons, local fields, phonons or spin–orbit coupling", "program": "dft", "known_error": "In our tests on 54 crystals with direct gaps over 1.2 eV, it missed the refractive index measured below the gap by 3% on average, while Abbe numbers were about a quarter too high, and absorption near the edge was often only half the measured."}, "notes": ["The onsets share the error of HSE06's gap. In our tests on 150 semiconductors to which it gave 1 to 4 eV, HSE06 missed the measured gap by 0.3 eV on average, and was up to about 1 eV too narrow in ionic ones.", "Coordinates of k are in the reciprocal axes of the conventional cell.", "The remaining notes are on the crystal's structure and ground state.", "The gap in r²SCAN+rVV10 is typically 20 to 30% too narrow, by our tests."], "caution": "Some of these results are doubtful; see the notes after them.", "structure": {"cell": {"a": 12.887, "b": 6.513, "c": 11.386}, "sites": [["Ga", "4a", 0.178, 0.1519, 0], ["Ga", "4a", 0.2273, 0.6449, 0.1679], ["Sn", "4a", 0.0243, 0.4408, 0.5248], ["Sn", "4a", 0.0377, 0.0567, 0.2946], ["Se", "4a", -0.003, 0.1395, 0.0568], ["Se", "4a", 0.0523, 0.6424, 0.2474], ["Se", "4a", 0.1774, 0.9597, 0.8172], ["Se", "4a", 0.2148, 0.4963, 0.6504], ["Se", "4a", 0.2238, 0.5021, 0.9745]], "relaxed_in": "r²SCAN+rVV10", "starting_structure": "a guess, made by putting other elements into another crystal's structure, and relaxing or resizing it with learned potentials"}, "values": {"refractive_index_at_long_wavelengths": 3.03, "electronic_permittivity": 9.16, "refractive_index_at_589_nm": 3.77, "refractive_index_at_589_nm_by_polarisation": {"along a": 3.4, "along b": 3.69, "along c": 4.19}, "birefringence_at_long_wavelengths": 0.198, "birefringence_at_589_nm": 0.792, "abbe_number": null, "onset_of_direct_absorption_at_1_per_μm_eV": 2.01, "onset_above_band_gap_eV": 0.16, "onset_of_direct_absorption_at_10_per_μm_eV": 2.27, "direct_absorption_at_589_nm_per_μm": 3.7, "efficiency_of_an_ideal_solar_cell_0.5_μm_thick_by_direct_absorption_percent": 20.4}, "ground_state": {"method": "r²SCAN+rVV10", "program": "dft", "energy_above_hull_meV_per_atom": 0, "magnetic_order": "none"}, "notes_on_the_results": {"notes": ["Every transition is moved up by 0.30 eV, which makes the least direct gap 1.99 eV, as in HSE06. The band gap in HSE06 is 1.85 eV, and without phonons nothing is absorbed between the two.", "The transition across r²SCAN+rVV10's least direct gap, at a point near k = (0, 0.3, 0), is allowed: its Kane energy 2|p|²/m is 1.21 eV, as a mean over polarisations (0.00 along a, 3.6 along b and 0.00 along c).", "Some polarisation reaches 1 per μm at 1.99 eV, and at 2.24 eV all of them do, a spread of 0.25 eV. By axis, it is first reached at 2.24 eV along a, 1.99 eV along b and 2.05 eV along c.", "Up to 9 eV, the mean ε₂, smoothed by 0.1 eV, has a peak of 13 at 4.2 eV.", "Light of 589 nm lies above the direct gap, so the index there is the real part of a complex one, which we haven't tested and which can change fast with the wavelength. The mean index rises by 0.1371 from 656 to 486 nm, for an Abbe number of 20.3, which doesn't count, since the crystal absorbs at or near those wavelengths.", "Sunlight (AM1.5G) offers 18.1 mA/cm² above the band gap of 1.85 eV, of which a film 500 nm thick on a mirror, with no reflection at its front, absorbs 14.3 by direct transitions. With only the radiative loss of a perfect absorber with that gap, a film's efficiency would be 20.4%.", "Spin–orbit coupling, which is left out, narrows the least direct gap by 0.05 eV, and may move the onsets by as much."]}, "run_times": {"this_property": ["HSE06 single point with band energies (36 atoms, 8 k-points, bands at 7 k-points): 3.8 min on 32 vCPUs (Intel Xeon).", "r²SCAN+rVV10 single point with independent-particle optics (36 atoms, 24 k-points, 12-point k-mesh for the optics, 439 bands, k·p interpolation between the k-points): 85 s on 16 vCPUs (AMD EPYC).", "r²SCAN+rVV10 single point with independent-particle optics (36 atoms, 24 k-points, 1 k-point for the optics, 64 empty bands): 65 s on 16 vCPUs (AMD EPYC).", "Together these used 2.7 vCPU-hours."]}}